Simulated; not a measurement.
{"formula": "Sr2YbReO6", "space_group": "Fm-3m", "property": "pair of antisites", "of": {"defect": "two of Re, Sr and Yb on each other's sites", "charge": 0}, "method": {"name": "r²SCAN supercell, relaxed in a fixed cell", "program": "dft", "known_error": "It wasn't checked against measurement; in our tests larger cells changed it by up to 0.52 eV, and may change it by more where the two atoms aren't neighbours or leave their sites."}, "notes": ["The values leave out spin–orbit coupling.", "The remaining notes are on the crystal's structure and ground state.", "A real form can lie above another if it is made at high pressure or temperature. DFT can also misrank two forms, as r²SCAN puts rutile above anatase, and hcp Co above bcc.", "r²SCAN binds trivalent Yb too weakly, by about 0.6 eV for each Yb atom beyond its usual error, and divalent YbCl₂ by 0.4, in our tests against measurement. It also puts Yb's filled 4f levels too high, which narrows the gap of a compound of divalent Yb or closes it.", "r²SCAN can give a metal moments that are too large, or that the real one lacks, and can choose the wrong order."], "caution": "The crystal's structure or ground state is in some doubt; see the notes after the results.", "values": {"energy_to_exchange_two_nearby_atoms_eV": null}, "structure": {"cell": {"a": 8.214}, "sites": [["Sr", "8c", 0.25, 0.25, 0.25], ["Yb", "4a", 0, 0, 0], ["Re", "4b", 0.5, 0.5, 0.5], ["O", "24e", 0.2645, 0, 0]], "relaxed_in": "r²SCAN", "starting_structure": "a calculated one from the Materials Project"}, "ground_state": {"method": "r²SCAN", "program": "dft", "energy_above_hull_meV_per_atom": 42, "magnetic_order": "ferrimagnetic", "kind_of_order_is_decided_in_this_method": false}, "notes_on_the_results": {"notes": ["Its energy isn't settled. The crystal itself has a lower form, into which the defect lets it relax. With both atoms back on their own sites, the supercell of 60 atoms relaxes to 32 meV per atom under the crystal, or 1.89 eV in all. There O has moved furthest, by 0.45 Å, and to within 0.1 Å the space group is C2/m. It seems to shift the Fermi level of so small a supercell, which can make its energy far too high. In a supercell of 60 atoms that repeats every 10.1 Å, the calculation gave 1.73 eV for the exchange of Re–Yb (4.10 Å). The swap is set against the supercell relaxed without it, which lies 1.89 eV under the undistorted crystal. The cell's net moment changed by −4.00 μB. A lone swap's energy in this crystal may be very different, so nothing here counts as a value. A learned potential (PET-OMat) finds the crystal itself ready to distort, as DFT does, so DFT started from the undistorted crystal. Other minima weren't looked for, and one may be lower.", "The remaining notes are on the crystal's structure and ground state.", "The crystal lies 42 meV per atom above another structure of this formula, one built by analogy with a form of Sr₂CaReO₆, in space group P2_1/c.", "The magnetic order is undecided, since the lowest states are too close to rank with confidence.", "A distortion to a lower symmetry strains the crystal by up to 0.2%, which is averaged out in the structure that is given.", "With an open 4f shell on Yb, the crystal may really have a gap: in our tests r²SCAN left none in NaYbS₂, to which HSE06 gave 2.2 eV.", "The ground state leaves out spin–orbit coupling, which is strong on Re, and can change or remove the moments, and with them the order and any gap."]}, "run_times": {"this_property": ["The learned potential PET-OMat, relaxations of a supercell with an antisite pair (60 atoms, 4 defect positions): 44 s on 16 vCPUs (Intel Xeon).", "r²SCAN relaxation in a fixed cell, 7 runs (60 atoms, 3×3×3 k-mesh, spin-polarised): from 97 s (4 steps) to 10 min (19 steps) on 16 vCPUs (AMD EPYC), summing to 40 min.", "r²SCAN single point, 12 runs (spin-polarised): from 78 s (60 atoms, 3×3×3 k-mesh) to 22 min (60 atoms, 192 k-points) on 16 vCPUs (AMD EPYC), summing to 69 min.", "r²SCAN single point (10 atoms, 162 k-points, spin-polarised): 37 s on 4 vCPUs (AMD EPYC).", "Together these used 29 vCPU-hours.", "Its runs, timed or not, include those on the perfect crystal."]}}